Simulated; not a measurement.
{"step": "BH2OC(CH3)(CHC(CH3)(O))* → acac* + BH2*", "abbreviations": {"acac": "acetylacetonate, C5H7O2"}, "face": "Mo(110)", "about": "Part of a network of reactions for the thermal atomic layer deposition of Mo on itself. The slab was cut from the crystal at rev-vdW-DF2's lattice (a = 3.149 Å), and is 6.7 Å thick, with its lowest 50% of atoms held. In rev-vdW-DF2's tests of this slab with Cl, CO and an adatom, a finer k-mesh than the energies' moved an energy of adsorption by up to 0.03 eV (1.5%), a wider cell (where the site was the same) by 0.02 eV (0.8%), and more held layers by 0.02 eV (0.9%), where the percentages are of those energies' mean size. ", "method": "Plane-wave PAW DFT in our DFT code. rev-vdW-DF2 made the structures and vibrations, from starts that learned potentials proposed, and r²SCAN+rVV10, optB88-vdW and RPBE are single points on those structures. optB88-vdW is close kin to rev-vdW-DF2, so their agreement shows little, and RPBE has no dispersion, so it binds large fragments too weakly. A star marks what is adsorbed. Each fragment is alone in its cell on a clean face, where a film that grows is crowded and rough. Energies are electronic, with no zero-point energy unless they say so. The slab is Mo64, with its lowest 32 atoms held, in a cell of 1.12 nm² by 25 Å, with a dipole correction. Its k-mesh is 2×2 shifted for structures and 3×3 for energies, which are extrapolated from a Gaussian smearing of 0.2 eV. Each energy had a search for lower electronic states. rev-vdW-DF2's also tested for a magnet, and the other methods have spin only where it found one. Wavenumbers are with the slab held still, so by the reduced mass the stretch of a bond to one of its atoms is too low, by up to about half where that atom is much the lighter. Reactants and products are each at their lowest found, and apart, from runs that aren't among those timed here. Free molecules and solids were relaxed in rev-vdW-DF2 too, in cells and meshes of their own, and each method has one cutoff for them and the slab. Atoms count as bonded within 1.22 times the sum of their covalent radii plus 0.1 Å, and hollows of different stacking aren't told apart.", "search": "The learned potential PET-MAD began 18 scans and 40 guesses with the bonds half made, and refined the lowest, which it also tried at 24 other places. Another learned potential climbed from 32 copies of the lowest tops. DFT tried 2 of the lowest paths, and a lower one may exist. Moves between sites and conformers are taken to be faster than the step. One calculator jumped between all these structures, which is the likely cause of any warning on its trajectory's energy.", "known_errors": ["Against 15 barriers of small molecules on Ru, Rh, Ir and NiAl, derived from measurements (three are those of functionals that match molecular beams, one of them RPBE), the mean absolute error was 0.41 eV (46% of the mean size) in rev-vdW-DF2, 0.50 (55%) in r²SCAN+rVV10, 0.35 (39%) in optB88-vdW and 0.16 (18%) in RPBE. On average rev-vdW-DF2 put the 7 from the gas 0.56 eV (77%) too low, the 5 splittings on the surface 0.29 eV (31%) too low and the 3 recombinations 0.28 eV (22%) too high. In rev-vdW-DF2, 29 differences between them of over 0.2 eV (0.87 on average) were 58% off, and 86% had the right sign. So rev-vdW-DF2 missed our pass mark (0.2 eV and 25%, with differences under 50% off and 85% right in sign). RPBE met it. Trends between faces are barely tested. No measured case had a halogen, a precursor or a large ligand, or was on Mo or a silicide.", "A random 162 steps were searched again on PET-MAD alone, about three times as hard and from another seed. In rev-vdW-DF2 its top was over 0.1 eV lower (about 14% of a typical barrier) in 24, and that much higher in 11. Only 10 of the lower ones were converged saddles that lead to the products, and those were at most 0.5 eV lower.", "As a test of the program alone, VASP made r²SCAN+rVV10 single points on the same structures for 1099 steps of smaller fragments without spin. Its barriers differed from our DFT code's by a mean 0.004 eV (0.6% of their mean size), and by at most 0.03."], "outcome": "The top is a saddle that was converged on DFT's forces, with a negative curvature along its mode. DFT relaxations from its two sides gave the structures before and after it. Those could stop at 0.05 eV/Å, so either may be a shelf and no true minimum.", "top_above_the_reactants_eV": {"rev-vdW-DF2": 0.53, "r²SCAN+rVV10": 0.5, "optB88-vdW": 0.49, "RPBE": 0.53, "range": "0.04 eV, 8% of their mean size (0.04 eV without RPBE)"}, "top_above_the_free_molecule_eV": {"rev-vdW-DF2": -2.88, "r²SCAN+rVV10": -3.36, "optB88-vdW": -2.72, "RPBE": -0.82, "range": "2.54 eV, 104% of their mean size (0.64 eV without RPBE)", "signs": "agree"}, "reaction_energy_eV": {"rev-vdW-DF2": -0.39, "r²SCAN+rVV10": -0.44, "optB88-vdW": -0.48, "RPBE": -0.53, "range": "0.14 eV, 30% of their mean size (0.09 eV without RPBE)", "signs": "agree"}, "rates": {"about": "By transition-state theory, at kT/h over the highest in free energy of the top and the two sides, with no tunnelling, diffusion or count of equivalent paths. Where two fragments meet, a constant is per site, and is to be multiplied by both coverages. The adsorbate's atoms vibrate harmonically on a rigid slab, with imaginary modes and those under 50 cm⁻¹ raised to that, which understates the entropy of what is loosely bound.", "°C": [200, 300, 400], "forward": {"rev-vdW-DF2_zero_point_change_to_the_top_eV": -0.08, "rev-vdW-DF2_prefactor_over_the_top_at_300_°C_per_s": "2.1e+13", "log10_rate_constant_per_s": {"rev-vdW-DF2": [8.4, 9.4, 10.1], "r²SCAN+rVV10": [8.8, 9.7, 10.3], "optB88-vdW": [8.8, 9.7, 10.3], "RPBE": [8.5, 9.4, 10.1], "range": [0.4, 0.3, 0.2], "range_without_RPBE": [0.4, 0.3, 0.2]}}, "backward": {"rev-vdW-DF2_zero_point_change_to_the_top_eV": -0.01, "rev-vdW-DF2_prefactor_over_the_top_at_300_°C_per_s": "2.3e+12", "log10_rate_constant_per_s": {"rev-vdW-DF2": [2.7, 4.4, 5.6], "r²SCAN+rVV10": [2.5, 4.2, 5.4], "optB88-vdW": [2.1, 3.9, 5.2], "RPBE": [1.2, 3.1, 4.5], "range": [1.5, 1.3, 1.1], "range_without_RPBE": [0.6, 0.5, 0.4]}}, "from_the_gas": {"about": "Of an ideal gas that is trapped at every collision, and then either leaves or takes this step, on 15 sites a nm².", "collisions_per_site_and_s_at_10_Pa": [7600.0, 6900.0, 6400.0], "log10_chance_per_collision": {"rev-vdW-DF2": [0.0, 0.0, 0.0], "r²SCAN+rVV10": [0.0, 0.0, 0.0], "optB88-vdW": [0.0, 0.0, 0.0], "RPBE": [0.0, 0.0, -0.1], "range": [0.0, 0.0, 0.1], "range_without_RPBE": [0.0, 0.0, 0.0]}}}, "in_rev-vdW-DF2": {"apart": {"BH2OC(CH3)(CHC(CH3)(O))*": "B to 3 Mo; H to 1 Mo (×3); O to 1 Mo (×2); C to 2 Mo (×2); C to 1 Mo", "BH2*": "B to 4 Mo; H to 1 Mo (×2)", "acac*": "C to 1 Mo (×2); O to 2 Mo (×2); C to 2 Mo"}, "along_the_path": {"before": {"eV_against_the_top_on_the_structures_mesh": -0.17, "parting_B1–O4_Å": 1.55, "bonded": "B to 3 Mo; H to 1 Mo; O to 2 Mo; C to 2 Mo (×3); O to 3 Mo"}, "top": {"eV_against_the_top_on_the_structures_mesh": 0.0, "parting_B1–O4_Å": 1.97, "bonded": "B to 3 Mo; H to 1 Mo; O to 2 Mo; C to 2 Mo (×3); O to 3 Mo"}, "after": {"eV_against_the_top_on_the_structures_mesh": -0.3, "parting_B1–O4_Å": 3.34, "bonded": "B to 3 Mo; H to 1 Mo; O to 2 Mo; C to 2 Mo (×3); O to 3 Mo"}}, "at_the_top": {"bonds_to_the_slab_Å": {"B1–Mo(s)": [2.29, 2.41, 2.53], "H3–Mo(s)": [1.92], "O4–Mo(s)": [2.16, 2.25], "C5–Mo(s)": [2.33, 2.57], "C10–Mo(s)": [2.21, 2.43], "C12–Mo(s)": [2.35, 2.46], "O17–Mo(s)": [2.19, 2.19, 2.26]}, "own_bonds_Å": {"B1–H2": 1.2, "B1–H3": 1.29, "O4–C5": 1.43, "C5–C6": 1.51, "C5–C10": 1.47, "C10–C12": 1.48, "C12–C13": 1.51, "C12–O17": 1.45}, "bader_charge_e": -2.26, "bader_charges_e": {"B1": 0.77, "O4": -1.08, "C5": 0.22, "C6": 0.04, "C10": -0.34, "C12": 0.17, "C13": 0.04, "O17": -1.1}, "work_function_eV": {"clean": 4.84, "with_it": 4.18}, "d_band_centre_of_the_bonded_atoms_when_clean_eV": -0.21, "largest_move_of_a_slab_atom_Å": 0.13, "wavenumbers_cm-1": "281i 112 125 146 175 185 202 222 256 282 310 313 347 373 398 421 472 480 498 540 597 681 719 749 779 836 901 950 995 1017 1048 1078 1131 1193 1271 1345 1345 1355 1406 1416 1422 1428 1889 2528 2607 2909 2914 2985 2991 3031 3041", "structure_Å": "B1 0.00 0.00 1.80; H2 -0.20 0.51 2.87; H3 -0.02 -1.28 1.92; O4 1.96 -0.15 1.75; C5 3.07 0.71 2.06; C6 2.78 1.61 3.24; H7 3.56 2.38 3.34; H8 2.73 1.02 4.17; H9 1.82 2.12 3.10; C10 4.33 -0.04 1.90; H11 4.29 -1.13 2.18; C12 5.68 0.56 1.95; C13 6.24 1.25 3.18; H14 6.19 0.58 4.05; H15 5.67 2.17 3.39; H16 7.29 1.54 3.01; O17 6.57 -0.48 1.47; Mo(s) -0.41 -1.41 0.05; Mo(s) -1.19 1.17 0.06; Mo(s) 1.47 1.13 0.09; Mo(s) 2.44 -1.49 0.01; Mo(s) 4.21 1.24 0.10; Mo(s) 5.08 -1.47 0.09; Mo(s) 6.93 1.16 0.05; Mo(s) 7.91 -1.47 0.04"}}, "notes": ["No barrier was sought between the gas and its adsorbed state."], "run_times": ["a search for a fragment's poses with the learned potential PET-MAD (81 atoms): 407 s on 16 vCPUs (AMD EPYC).", "a search for a step's saddles with the learned potential PET-MAD (81 atoms): 706 s on 16 vCPUs (AMD EPYC).", "rev-vdW-DF2 search for a saddle and its ends in our DFT code, with the learned potential PET-MAD choosing the steps (81 atoms): 734 s on 16 vCPUs (AMD EPYC).", "rev-vdW-DF2 relaxation of a slab in our DFT code (64 atoms): 29 s on 16 vCPUs (AMD EPYC).", "rev-vdW-DF2 single point on a slab in our DFT code, with a search for lower electronic states, 3 runs (64 to 81 atoms): 20 to 527 s each on 16 vCPUs (AMD EPYC, Intel Xeon).", "r²SCAN+rVV10 single point on a slab in our DFT code, with a search for lower electronic states, 2 runs (64 to 81 atoms): 166 to 340 s each on 16 vCPUs (AMD EPYC, Intel Xeon).", "optB88-vdW single point on a slab in our DFT code, with a search for lower electronic states, 2 runs (64 to 81 atoms): 41 to 67 s each on 16 vCPUs (AMD EPYC, Intel Xeon).", "RPBE single point on a slab in our DFT code, with a search for lower electronic states, 2 runs (64 to 81 atoms): 45 to 56 s each on 16 vCPUs (AMD EPYC).", "searches for saddles and their ends with a learned potential, and not DFT (81 atoms): 28 s on one shared H100.", "rev-vdW-DF2 force constants of an adsorbate by finite differences in our DFT code, 3 runs (81 atoms): 607 to 851 s each on 16 vCPUs (AMD EPYC, Intel Xeon)."]}